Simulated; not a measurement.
{"series": "Quadrupole couplings: perfect cells of amorphous In–Ga oxide (In:Ga = 1:1)", "what_changes": "the cell, or the atom", "about": "These values are gathered from the members' own records, and the series may have further members that aren't given here. A pair of members is compared in the methods that have both. The methods disagree on it if two put it in opposite orders, each by more than any stated margin, and it's otherwise too close to tell if one is within that margin. Signs are counted likewise. A percentage is null where the mean size is within the margin. Agreement between methods doesn't show that they're right.", "quantities": [{"quantity": "the mean size of ¹¹⁵In's C_Q over a cell's atoms, in MHz", "methods_and_checks": ["Plane-wave PAW DFT in VASP 6.6.1, with the potentials In_d, Ga_d_GW, Zn, O and H, at 450 eV, in a periodic amorphous cell of about 72 metal atoms, made self-consistent at the one k-point (¼, ¼, ¼). Each run begins with a rough one in PBEsol, which in a charged cell gives a BRMIX warning, as it starts from neutral atoms. Every run is a single point at a structure that r²SCAN relaxed in our DFT code, in a cell that a learned potential had quenched. r²SCAN and LAK are meta-GGAs, and HSE06 is a screened hybrid. A quadrupole coupling, as NMR sees it, is C_Q = eQV_zz/h, where V_zz is the largest principal value in size of the electric field gradient at the nucleus, with the atoms at rest and no spin. η is that tensor's asymmetry, from 0 to 1, and near 1 the sign of C_Q means little. Q is 2.85783 for ²H, −25.58 for ¹⁷O, 772 for ¹¹⁵In, 107 for ⁷¹Ga and 122 for ⁶⁷Zn, in mb (Pyykkö, Mol. Phys. 116, 1328, 2018), the last good to 8%. The cores are frozen, so their polarisation is left out. Semicore r²SCAN frees the s and p shells under the metals' d shells, with their _sv_GW potentials at 520 eV. In, Ga and Zn count as bonded to O within 2.65, 2.35 and 2.5 Å, and to H within 2.45, 2.2 and 2.25, and H to O within 1.3. Against PySCF's r²SCAN with all electrons in 11 small molecules, the gradients at In, Ga and Zn were on average 10 to 12% too small with the usual potentials, and 2 to 4% with semicore ones, which free the next s and p shells. With either they were about 4% too small at O, and 3% too large at H. In four cells of amorphous InGaZnO₄, semicore potentials raised In's by 10%, Ga's by 9% and Zn's by 4%. No value here is corrected for that. In five defects' cells with the usual potentials, a cutoff of 600 eV or four k-points moved an element's in r²SCAN by under 1% on average. No larger cell was tried, and no second code has repeated a film. Against seven measured couplings of Zn, Ga and O in crystalline oxides and hydroxides, r²SCAN's median miss was 20%, which misses our bar of 15%, LAK's 20% and HSE06's 18%. r²SCAN's were 20 to 26% too small at three Ga, 43% at the one Zn, and up to 17% too large at three O. With semicore potentials, which we tried afterwards, its median miss was 18%. We found none at In or H, or in a film."], "members": [{"member": "cell 1", "r²SCAN": 214.0, "LAK": 212.0, "HSE06": 225.0, "semicore r²SCAN": 232.0}, {"member": "cell 2", "r²SCAN": 219.0, "LAK": 217.0, "HSE06": 230.0, "semicore r²SCAN": 235.0}, {"member": "cell 3", "r²SCAN": 212.0, "LAK": 210.0, "HSE06": 223.0, "semicore r²SCAN": 229.0}, {"member": "cell 4", "r²SCAN": 217.0, "LAK": 214.0, "HSE06": 228.0, "semicore r²SCAN": 235.0}, {"member": "cell 5", "r²SCAN": 193.0, "LAK": 192.0, "HSE06": 203.0, "semicore r²SCAN": 211.0}, {"member": "cell 6", "r²SCAN": 218.0, "LAK": 216.0, "HSE06": 229.0, "semicore r²SCAN": 236.0}, {"member": "cell 7", "r²SCAN": 217.0, "LAK": 215.0, "HSE06": 229.0, "semicore r²SCAN": 237.0}, {"member": "cell 8", "r²SCAN": 228.0, "LAK": 226.0, "HSE06": 240.0, "semicore r²SCAN": 249.0}], "agreement": {"margin": 2.0, "all methods": {"on_each_member's_sign": {"agree": 8, "disagree": 0}, "on_each_pair's_order": {"agree": 20, "disagree": 0, "too_close_to_tell": 8}}, "LAK against r²SCAN": {"on_each_member's_sign": {"agree": 8, "disagree": 0}, "on_each_pair's_order": {"agree": 20, "disagree": 0, "too_close_to_tell": 8}, "mean_difference": -2.0, "mean_absolute_difference_as_percent_of_the_mean_size": 0.9, "mean_absolute_difference_in_changes_between_members_as_percent_of_their_mean_size": 4.8}, "HSE06 against r²SCAN": {"on_each_member's_sign": {"agree": 8, "disagree": 0}, "on_each_pair's_order": {"agree": 21, "disagree": 0, "too_close_to_tell": 7}, "mean_difference": 11.1, "mean_absolute_difference_as_percent_of_the_mean_size": 5.2, "mean_absolute_difference_in_changes_between_members_as_percent_of_their_mean_size": 6.5}, "semicore r²SCAN against r²SCAN": {"on_each_member's_sign": {"agree": 8, "disagree": 0}, "on_each_pair's_order": {"agree": 21, "disagree": 0, "too_close_to_tell": 7}, "mean_difference": 18.2, "mean_absolute_difference_as_percent_of_the_mean_size": 8.5, "mean_absolute_difference_in_changes_between_members_as_percent_of_their_mean_size": 17.1}}}, {"quantity": "the mean size of ⁷¹Ga's C_Q over a cell's atoms, in MHz", "methods_and_checks": ["Plane-wave PAW DFT in VASP 6.6.1, with the potentials In_d, Ga_d_GW, Zn, O and H, at 450 eV, in a periodic amorphous cell of about 72 metal atoms, made self-consistent at the one k-point (¼, ¼, ¼). Each run begins with a rough one in PBEsol, which in a charged cell gives a BRMIX warning, as it starts from neutral atoms. Every run is a single point at a structure that r²SCAN relaxed in our DFT code, in a cell that a learned potential had quenched. r²SCAN and LAK are meta-GGAs, and HSE06 is a screened hybrid. A quadrupole coupling, as NMR sees it, is C_Q = eQV_zz/h, where V_zz is the largest principal value in size of the electric field gradient at the nucleus, with the atoms at rest and no spin. η is that tensor's asymmetry, from 0 to 1, and near 1 the sign of C_Q means little. Q is 2.85783 for ²H, −25.58 for ¹⁷O, 772 for ¹¹⁵In, 107 for ⁷¹Ga and 122 for ⁶⁷Zn, in mb (Pyykkö, Mol. Phys. 116, 1328, 2018), the last good to 8%. The cores are frozen, so their polarisation is left out. Semicore r²SCAN frees the s and p shells under the metals' d shells, with their _sv_GW potentials at 520 eV. In, Ga and Zn count as bonded to O within 2.65, 2.35 and 2.5 Å, and to H within 2.45, 2.2 and 2.25, and H to O within 1.3. Against PySCF's r²SCAN with all electrons in 11 small molecules, the gradients at In, Ga and Zn were on average 10 to 12% too small with the usual potentials, and 2 to 4% with semicore ones, which free the next s and p shells. With either they were about 4% too small at O, and 3% too large at H. In four cells of amorphous InGaZnO₄, semicore potentials raised In's by 10%, Ga's by 9% and Zn's by 4%. No value here is corrected for that. In five defects' cells with the usual potentials, a cutoff of 600 eV or four k-points moved an element's in r²SCAN by under 1% on average. No larger cell was tried, and no second code has repeated a film. Against seven measured couplings of Zn, Ga and O in crystalline oxides and hydroxides, r²SCAN's median miss was 20%, which misses our bar of 15%, LAK's 20% and HSE06's 18%. r²SCAN's were 20 to 26% too small at three Ga, 43% at the one Zn, and up to 17% too large at three O. With semicore potentials, which we tried afterwards, its median miss was 18%. We found none at In or H, or in a film."], "members": [{"member": "cell 1", "r²SCAN": 16.3, "LAK": 16.4, "HSE06": 16.9, "semicore r²SCAN": 17.6}, {"member": "cell 2", "r²SCAN": 17.5, "LAK": 17.6, "HSE06": 18.2, "semicore r²SCAN": 18.9}, {"member": "cell 3", "r²SCAN": 15.7, "LAK": 15.7, "HSE06": 16.2, "semicore r²SCAN": 17.0}, {"member": "cell 4", "r²SCAN": 15.3, "LAK": 15.3, "HSE06": 15.9, "semicore r²SCAN": 16.6}, {"member": "cell 5", "r²SCAN": 16.2, "LAK": 16.3, "HSE06": 16.8, "semicore r²SCAN": 17.6}, {"member": "cell 6", "r²SCAN": 17.6, "LAK": 17.7, "HSE06": 18.2, "semicore r²SCAN": 19.1}, {"member": "cell 7", "r²SCAN": 17.1, "LAK": 17.1, "HSE06": 17.7, "semicore r²SCAN": 18.5}, {"member": "cell 8", "r²SCAN": 17.1, "LAK": 17.2, "HSE06": 17.7, "semicore r²SCAN": 18.6}], "agreement": {"margin": 0.2, "all methods": {"on_each_member's_sign": {"agree": 8, "disagree": 0}, "on_each_pair's_order": {"agree": 25, "disagree": 0, "too_close_to_tell": 3}}, "LAK against r²SCAN": {"on_each_member's_sign": {"agree": 8, "disagree": 0}, "on_each_pair's_order": {"agree": 25, "disagree": 0, "too_close_to_tell": 3}, "mean_difference": 0.0625, "mean_absolute_difference_as_percent_of_the_mean_size": 0.4, "mean_absolute_difference_in_changes_between_members_as_percent_of_their_mean_size": 5.2}, "HSE06 against r²SCAN": {"on_each_member's_sign": {"agree": 8, "disagree": 0}, "on_each_pair's_order": {"agree": 25, "disagree": 0, "too_close_to_tell": 3}, "mean_difference": 0.6, "mean_absolute_difference_as_percent_of_the_mean_size": 3.6, "mean_absolute_difference_in_changes_between_members_as_percent_of_their_mean_size": 4.9}, "semicore r²SCAN against r²SCAN": {"on_each_member's_sign": {"agree": 8, "disagree": 0}, "on_each_pair's_order": {"agree": 25, "disagree": 0, "too_close_to_tell": 3}, "mean_difference": 1.39, "mean_absolute_difference_as_percent_of_the_mean_size": 8.4, "mean_absolute_difference_in_changes_between_members_as_percent_of_their_mean_size": 9.4}}}, {"quantity": "the mean size of ¹⁷O's C_Q over a cell's atoms, in MHz", "methods_and_checks": ["Plane-wave PAW DFT in VASP 6.6.1, with the potentials In_d, Ga_d_GW, Zn, O and H, at 450 eV, in a periodic amorphous cell of about 72 metal atoms, made self-consistent at the one k-point (¼, ¼, ¼). Each run begins with a rough one in PBEsol, which in a charged cell gives a BRMIX warning, as it starts from neutral atoms. Every run is a single point at a structure that r²SCAN relaxed in our DFT code, in a cell that a learned potential had quenched. r²SCAN and LAK are meta-GGAs, and HSE06 is a screened hybrid. A quadrupole coupling, as NMR sees it, is C_Q = eQV_zz/h, where V_zz is the largest principal value in size of the electric field gradient at the nucleus, with the atoms at rest and no spin. η is that tensor's asymmetry, from 0 to 1, and near 1 the sign of C_Q means little. Q is 2.85783 for ²H, −25.58 for ¹⁷O, 772 for ¹¹⁵In, 107 for ⁷¹Ga and 122 for ⁶⁷Zn, in mb (Pyykkö, Mol. Phys. 116, 1328, 2018), the last good to 8%. The cores are frozen, so their polarisation is left out. Semicore r²SCAN frees the s and p shells under the metals' d shells, with their _sv_GW potentials at 520 eV. In, Ga and Zn count as bonded to O within 2.65, 2.35 and 2.5 Å, and to H within 2.45, 2.2 and 2.25, and H to O within 1.3. Against PySCF's r²SCAN with all electrons in 11 small molecules, the gradients at In, Ga and Zn were on average 10 to 12% too small with the usual potentials, and 2 to 4% with semicore ones, which free the next s and p shells. With either they were about 4% too small at O, and 3% too large at H. In four cells of amorphous InGaZnO₄, semicore potentials raised In's by 10%, Ga's by 9% and Zn's by 4%. No value here is corrected for that. In five defects' cells with the usual potentials, a cutoff of 600 eV or four k-points moved an element's in r²SCAN by under 1% on average. No larger cell was tried, and no second code has repeated a film. Against seven measured couplings of Zn, Ga and O in crystalline oxides and hydroxides, r²SCAN's median miss was 20%, which misses our bar of 15%, LAK's 20% and HSE06's 18%. r²SCAN's were 20 to 26% too small at three Ga, 43% at the one Zn, and up to 17% too large at three O. With semicore potentials, which we tried afterwards, its median miss was 18%. We found none at In or H, or in a film."], "members": [{"member": "cell 1", "r²SCAN": 4.12, "LAK": 3.86, "HSE06": 4.29, "semicore r²SCAN": 4.12}, {"member": "cell 2", "r²SCAN": 4.03, "LAK": 3.77, "HSE06": 4.19, "semicore r²SCAN": 4.03}, {"member": "cell 3", "r²SCAN": 4.19, "LAK": 3.92, "HSE06": 4.36, "semicore r²SCAN": 4.19}, {"member": "cell 4", "r²SCAN": 4.43, "LAK": 4.12, "HSE06": 4.62, "semicore r²SCAN": 4.43}, {"member": "cell 5", "r²SCAN": 4.38, "LAK": 4.09, "HSE06": 4.57, "semicore r²SCAN": 4.38}, {"member": "cell 6", "r²SCAN": 3.92, "LAK": 3.66, "HSE06": 4.1, "semicore r²SCAN": 3.92}, {"member": "cell 7", "r²SCAN": 4.37, "LAK": 4.07, "HSE06": 4.56, "semicore r²SCAN": 4.37}, {"member": "cell 8", "r²SCAN": 4.1, "LAK": 3.84, "HSE06": 4.28, "semicore r²SCAN": 4.11}], "agreement": {"margin": 0.02, "all methods": {"on_each_member's_sign": {"agree": 8, "disagree": 0}, "on_each_pair's_order": {"agree": 26, "disagree": 0, "too_close_to_tell": 2}}, "LAK against r²SCAN": {"on_each_member's_sign": {"agree": 8, "disagree": 0}, "on_each_pair's_order": {"agree": 26, "disagree": 0, "too_close_to_tell": 2}, "mean_difference": -0.276, "mean_absolute_difference_as_percent_of_the_mean_size": 6.6, "mean_absolute_difference_in_changes_between_members_as_percent_of_their_mean_size": 10.5}, "HSE06 against r²SCAN": {"on_each_member's_sign": {"agree": 8, "disagree": 0}, "on_each_pair's_order": {"agree": 26, "disagree": 0, "too_close_to_tell": 2}, "mean_difference": 0.179, "mean_absolute_difference_as_percent_of_the_mean_size": 4.3, "mean_absolute_difference_in_changes_between_members_as_percent_of_their_mean_size": 6.0}, "semicore r²SCAN against r²SCAN": {"on_each_member's_sign": {"agree": 8, "disagree": 0}, "on_each_pair's_order": {"agree": 26, "disagree": 0, "too_close_to_tell": 2}, "mean_difference": 0.00125, "mean_absolute_difference_as_percent_of_the_mean_size": 0.0, "mean_absolute_difference_in_changes_between_members_as_percent_of_their_mean_size": 1.1}}}]}